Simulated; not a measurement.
{"formula": "Zr4FeRu3", "space_group": "P4/mmm", "property": "relaxed structure and formation energy", "method": {"name": "r²SCAN", "program": "dft", "known_error": "On magnetic metals in our tests, it missed measured formation enthalpies by 0.08 eV per atom and volumes by 2% on average. Its competing phases and elements may have used any of our builds. Put on one zero, their energies agreed within 0.13 meV per atom in nine of ten, but about one magnetic run in fifty ended in another state."}, "notes": ["A learned potential took the relaxation's first steps, and DFT finished it. No distortion of lower symmetry was looked for, except any that an order of spins or orbitals brings, so the crystal may be unstable against one.", "The hull is built from a list of measured and predicted phases of these elements, in the same method. Most of those were relaxed by a learned potential and then loosely by DFT, which in a few left the potential's cell as it was.", "In our tests the cohesive energies of 22 transition metals missed by 0.4 eV per atom on average, and a compound carries its elements' errors in proportion.", "The states at the Fermi level are averaged over about 0.1 eV.", "A label such as Zr1 counts that element's sites, in the structure's order.", "The formation energy is relative to ω-Zr (lower in r²SCAN than its usual form), ferromagnetic bcc Fe and hcp Ru.", "Our list of phases has no other structure of this formula, so none was compared.", "r²SCAN puts the magnetic metals Cr, Fe and Co too low in energy beside many of their compounds, so one that has been made can seem unstable, most of all where that element is among its competing phases. In our tests, the formation energies of CoSb, Co₂P, Zr₂Co, HfCo₂, FeGe, FeSi and Cr₃Si lay about 0.1 to 0.2 eV per atom above measured ones, but those of Pt's alloys with Cr or Fe (CrPt₃, FePt, FePt₃ and Fe₃Pt) lay about as far below.", "r²SCAN can give a metal moments that are too large, or that the real one lacks, and can choose the wrong order."], "caution": "Some of these results are doubtful; see the notes after them.", "structure": {"cell": {"a": 3.245, "c": 12.959}, "sites": [["Zr", "2g", 0, 0, 0.1205], ["Zr", "2g", 0, 0, 0.3733], ["Fe", "1c", 0.5, 0.5, 0], ["Ru", "1d", 0.5, 0.5, 0.5], ["Ru", "2h", 0.5, 0.5, 0.2488]], "relaxed_in": "r²SCAN", "before_relaxation": {"source": "a calculated one from the Alexandria database", "space_group": "P4/mmm", "cell": {"a": 3.258, "c": 13.008}, "sites": [["Zr", "2g", 0, 0, 0.1198], ["Zr", "2g", 0, 0, 0.3731], ["Fe", "1c", 0.5, 0.5, 0], ["Ru", "1d", 0.5, 0.5, 0.5], ["Ru", "2h", 0.5, 0.5, 0.2477]]}}, "values": {"formation_energy_eV_per_atom": -0.549, "energy_above_hull_meV_per_atom": 28, "cohesive_energy_eV_per_atom": 6.34, "band_gap_eV": 0.0, "states_at_fermi_level_per_eV_per_atom": 0.33, "unenhanced_sommerfeld_coefficient_mJ_per_K2_per_mol_of_atoms": 0.79, "density_g_per_cm3": 8.81, "volume_Å3_per_atom": 17.06, "magnetic_order": "antiferromagnetic", "kind_of_order_is_decided_in_this_method": false, "net_moment_μB_per_formula_unit": 0.0, "dimensions_of_bonding": 3, "is_polar": false, "nearest_neighbours_Å": {"Zr–Fe": 2.78, "Zr–Ru": 2.81}, "neighbours": {"Zr1": "4 Fe at 2.78 Å, 4 Ru at 2.83 Å and 6 Zr (1 at 3.12, 4 at 3.25 and 1 at 3.28 Å)", "Zr2": "8 Ru (4 at 2.81 and 4 at 2.82 Å) and 6 Zr (4 at 3.25 and 2 at 3.28 Å)", "Fe": "8 Zr at 2.78 Å, 2 Ru at 3.22 Å and 4 Fe at 3.25 Å", "Ru1": "8 Zr at 2.82 Å and 6 Ru (4 at 3.25 and 2 at 3.26 Å)", "Ru2": "8 Zr (4 at 2.81 and 4 at 2.83 Å), 1 Fe at 3.22 Å and 5 Ru (4 at 3.25 and 1 at 3.26 Å)"}, "lowest_mixture_of_other_formulas": [{"formula": "ZrRu", "space_group": "Pm-3m", "share_of_atoms": 0.75, "formation_energy_eV_per_atom": -0.72, "structure_is_from": "the Materials Project"}, {"formula": "ZrFe2", "space_group": "Fd-3m", "share_of_atoms": 0.188, "formation_energy_eV_per_atom": -0.199, "structure_is_from": "the Materials Project"}, {"formula": "Zr", "share_of_atoms": 0.062}], "energy_above_that_mixture_meV_per_atom": 28}, "notes_on_the_results": {"notes": ["The magnetic order is undecided, since the lowest states are too close to rank with confidence."]}, "run_times": {"relaxation_and_ground_state": ["The learned potential PET-OMat, first guess at the structure, which DFT may not use (8 atoms): 8 s on 4 vCPUs (AMD EPYC).", "r²SCAN single point, 11 runs: from 9 s (8 atoms, 324 k-points, light settings) to 42 s (16 atoms, 128 k-points, spin-polarised, light settings) on 4 vCPUs (AMD EPYC), summing to 4.4 min.", "r²SCAN single point, 9 runs (spin-polarised): from 16 s (16 atoms, 128 k-points, light settings) to 66 s (32 atoms, 108 k-points, light settings) on 16 vCPUs (AMD EPYC), summing to 4.9 min.", "r²SCAN relaxation, 4 runs (spin-polarised): from 12 s (8 atoms, 256 k-points, 5 steps) to 49 s (16 atoms, 338 k-points, 4 steps) on 16 vCPUs (AMD EPYC), summing to 95 s.", "r²SCAN single point (8 atoms, 256 k-points, spin-polarised, light settings): 37 s on 4 vCPUs (AMD EPYC).", "r²SCAN single point with band energies (16 atoms, 338 k-points, bands at 100 k-points, spin-polarised): 29 s on 16 vCPUs (AMD EPYC).", "Together these used 2.2 vCPU-hours."]}}